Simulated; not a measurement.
{"title": "an adsorbed RuOCl₂ taking Cl from the terrace, and leaving as RuOCl₃, on Ru(0001) with 6 Cl on the cell's terrace", "sort": "a metal adatom's uptake of a ligand, and its desorption", "process": "chemical etching, by neutral molecules or atoms in a vacuum, with no ions, light or solvent", "equation": "*RuOCl₂ + *Cl → RuOCl₃(g)", "notation": "A star marks an atom or group that is bound to the metal, and (g) one molecule in the gas. The adatom is written with every ligand that touches it, whether or not that also touches the terrace.", "surface": "Ru(0001), with one Ru adatom as *RuOCl₂, and 6 further Cl on the terrace in each cell (6.0 per nm²). A learned potential relaxed 240 arrangements, and DFT 3 of the lowest that have just those ligands on the adatom, a further Cl near it and a whole terrace. The lowest that kept those ligands and the terrace in DFT began the search for paths. But the energies count from a form that r²SCAN+rVV10 puts about 0.11 eV lower. It came from a later check, which compared the minima that DFT had already met with any new ones that a learned potential proposed and DFT relaxed, with the further Cl at any distance. Another may be lower still.", "series": [{"series": "A metal's adatom takes a ligand from the terrace and desorbs (the element that it takes: Cl; the atoms of that element that it already has: 2; its other ligands, which are O atoms: 1; the atoms of that element on the cell's terrace: 6)", "what_changes": "the metal and its face", "here": "Ru on Ru(0001)"}, {"series": "A metal's adatom takes a ligand from the terrace and desorbs (the metal and its face: Ru on Ru(0001); the element that it takes: Cl; its other ligands, which are O atoms: 1; the atoms of that element on the cell's terrace: 6)", "what_changes": "the atoms of that element that it already has", "here": 2}, {"series": "A metal's adatom takes a ligand from the terrace and desorbs (the metal and its face: Ru on Ru(0001); the element that it takes: Cl; the atoms of that element that it already has: 2; the atoms of that element on the cell's terrace: 6)", "what_changes": "its other ligands, which are O atoms", "here": 1}, {"series": "A metal's adatom takes a ligand from the terrace and desorbs (the metal and its face: Ru on Ru(0001); the element that it takes: Cl; the atoms of that element that it already has: 2; its other ligands, which are O atoms: 1)", "what_changes": "the atoms of that element on the cell's terrace", "here": 6}], "method": {"slab": "The slab was cut from the bulk crystal, with 4 atomic layers. The lowest 2 are held at the bulk's places. For this record DFT relaxed all but the 32 held atoms of the slab's 74 (Ru₆₅OCl₈), in a periodic cell of 10.79 by 10.79 Å at 120° (1.01 nm²) that is 22.5 Å high.", "dft": "Plane-wave PAW DFT, with a cutoff of 540 eV (around which the plane waves fade out), a 3×3 mesh of k-points shifted from Γ by 0.5 and 0.5 of a step, Gaussian smearing of 0.2 eV and a dipole correction. Each gas is one molecule in a box, at the same cutoff. Structures were converged on r²SCAN+rVV10's own forces, to 0.03 eV/Å unless a doubt says otherwise, by our optimiser, in which a learned potential only chooses the next point. Each energy is then a single point with a search for lower electronic states, magnetic ones included. The values in rev-vdW-DF2 and RPBE are such single points on r²SCAN+rVV10's structures, and not those methods' own minima or saddles. RPBE has no dispersion term, so can put a state that dispersion binds, as it does a large adsorbed molecule, far too high.", "search": "Paths were searched with the potential PET-MAD (PET-MAD-S 1.6, learned from r²SCAN without spin), with D3(BJ) added. From 8 choices of reacting atoms it relaxed 386 poses with the bonds half made, tried to climb from 34 of them to saddles, and drove the bonds from 40 other starts, and found 62 paths, repeats included. The choices were of these sorts: with Cl pulled along the terrace; with Cl pulled off the terrace. 6 of the lowest paths were then tried in DFT. Each saddle has a negative curvature in DFT, and was followed down on both sides. A lower path, or another reaction altogether, may exist. Beside those counts, a second search from 67 new starts, with another learned potential, offered DFT two further paths. The path from those searches leaves out a move of over 1 Å on the terrace. So a learned potential tried 161 hops, turns and uptakes, in search of a whole route, with any minima that the terrace's symmetry or an exchange of like atoms relates taken as one. DFT sized 2 routes, by a few steps of relaxation at new minima, and across the proposed modes of new saddles. The record gives the best that DFT then followed, with each saddle converged and followed down on both sides. Not every saddle's vibrations were calculated, and at those without, only a few directions were tested for a second negative curvature.", "zero_point_terms": "They are harmonic, from the vibrations of 8 atoms at and around the reacting bonds, with all the others held.", "warnings": "The optimiser's points go through the program's interface for dynamics, which can warn of a trajectory's energy whenever the search jumps to an unrelated structure. A real change of electronic state at a given structure shows against its single point, and is then listed as a doubt."}, "known_errors": ["This sort of step hasn't been checked against measurements. In a related check of 14 measured bonds of H, O, Cl and I atoms to metals, r²SCAN+rVV10 overbound by a mean 12% (28% in the four with a halogen), where RPBE erred by 5%.", "In 25 such steps whose site and path were searched again, from other seeds and harder, the barrier moved by a mean 0.09 eV (16%). It fell by 0.1 to 0.2 eV in four, and rose by 0.1 to 0.5 eV in six. ", "Energies are electronic ones, extrapolated to no smearing, with no zero-point, thermal or entropy terms and no spin–orbit coupling. They hold for this slab and coverage, and the slab's size wasn't varied for this case.", "The adatom stands for one that a step edge, an ion or earlier etching has supplied, and the cost of making it isn't included. Real metals often etch through a thicker reacted layer, or as dimers and trimers, which weren't calculated."], "doubts": ["The leaving molecule has an open shell, for which semilocal DFT without spin–orbit coupling is less sure. That bears only on the energies to the gas.", "Some of these results are doubtful; see the notes after them."], "reacting_bonds": {"mechanism_searched": "The adatom binds one more Cl, which may also stay bound to the terrace. The path ends at the adsorbed RuOCl₃, if that has a minimum, and the desorption is then given only as an energy.", "bonds_to_form": ["Ru65–Cl70"], "bonds_free_to_break_or_stay": ["Ru49–Cl70", "Ru52–Cl70"]}, "outcome": "Two saddles were found on the path. The step's largest rise is from the surface before the step to the products apart. At the barrier's saddle another adsorbed Cl moves most. The new bond forms over another saddle than the barrier's, which r²SCAN+rVV10 puts at +0.24 eV from the surface before the step. At the path's end the new ligand is on 1 terrace atom.", "values": [{"quantity": "barrier", "definition": "The energy of saddle 1 less that of the surface before the step. It's the path's largest rise from a minimum to a later saddle.", "eV": {"r²SCAN+rVV10": 0.24, "rev-vdW-DF2": 0.23, "RPBE": 0.21}, "agreement": "The slab's 2 methods with dispersion span 0.01 eV, or 4% of r²SCAN+rVV10's value."}, {"quantity": "reverse barrier", "definition": "The energy of saddle 1 less that of the path's end. It's the largest such rise on the way back from the path's end, from a minimum that has the new bond, and before any clearly lower one that lacks it.", "eV": {"r²SCAN+rVV10": 0.16, "rev-vdW-DF2": 0.15, "RPBE": 0.14}, "agreement": "The slab's 2 methods with dispersion span 0.01 eV, or 6% of r²SCAN+rVV10's value."}, {"quantity": "largest rise", "definition": "Each method's own largest rise from one state to a later one, between the reactants and the products, among the states that it calculated. In r²SCAN+rVV10 it's from the surface before the step to the products apart.", "eV": {"r²SCAN+rVV10": 4.59, "rev-vdW-DF2": 4.21, "RPBE": 1.88}, "agreement": "The slab's 2 methods with dispersion span 0.38 eV, or 8% of r²SCAN+rVV10's value.", "zero_point_term_to_add_eV": {"r²SCAN+rVV10": -0.04}}, {"quantity": "reaction energy", "definition": "The energy of the products apart less that of the surface before the step. It's negative where the step releases energy. The surface after is the lowest of 3 relaxed forms.", "eV": {"r²SCAN+rVV10": 4.59, "rev-vdW-DF2": 4.21, "RPBE": 1.88}, "agreement": "The slab's 2 methods with dispersion agree on the sign, and span 0.38 eV, or 8% of r²SCAN+rVV10's value. RPBE, without dispersion, has the same sign as r²SCAN+rVV10.", "zero_point_term_to_add_eV": {"r²SCAN+rVV10": -0.04}}, {"quantity": "reaction energy before anything leaves", "definition": "The energy of the path's end less that of the surface before the step. The path's end may not be the adsorbed product's lowest form.", "eV": {"r²SCAN+rVV10": 0.08, "rev-vdW-DF2": 0.07, "RPBE": 0.07}, "agreement": "The slab's 2 methods with dispersion agree on the sign, and span 0.01 eV. RPBE, without dispersion, has the same sign as r²SCAN+rVV10.", "zero_point_term_to_add_eV": {"r²SCAN+rVV10": -0.01}}, {"quantity": "desorption energy of what leaves", "definition": "The energy of the products apart less that of the path's end. It includes the surface's relaxation afterwards, and no barrier to it was searched for. The path's end may not be the adsorbed product's lowest form.", "eV": {"r²SCAN+rVV10": 4.5, "rev-vdW-DF2": 4.14, "RPBE": 1.81}, "agreement": "The slab's 2 methods with dispersion agree on the sign, and span 0.36 eV, or 8% of r²SCAN+rVV10's value. RPBE, without dispersion, has the same sign as r²SCAN+rVV10.", "zero_point_term_to_add_eV": {"r²SCAN+rVV10": -0.03}}, {"quantity": "reaction energy to the lowest adsorbed product found", "definition": "The energy of the lowest adsorbed product of a separate search, to which no path is given, less that of the surface before the step. In it the adatom is on 3 terrace atoms, and has O at 2.17 Å (on 3 terrace atoms), Cl at 2.31 Å (on 1 terrace atom), Cl at 2.34 Å (on 1 terrace atom) and Cl at 2.39 Å (on 1 terrace atom).", "eV": {"r²SCAN+rVV10": -0.28, "rev-vdW-DF2": -0.15, "RPBE": 0.08}, "agreement": "The slab's 2 methods with dispersion agree on the sign, and span 0.13 eV, or 46% of r²SCAN+rVV10's value. RPBE, without dispersion, has the opposite sign to r²SCAN+rVV10."}, {"quantity": "desorption energy from the lowest adsorbed product found", "definition": "The energy of the products apart less that of this adsorbed product. No barrier to it was searched for.", "eV": {"r²SCAN+rVV10": 4.86, "rev-vdW-DF2": 4.36, "RPBE": 1.8}, "agreement": "The slab's 2 methods with dispersion agree on the sign, and span 0.50 eV, or 10% of r²SCAN+rVV10's value. RPBE, without dispersion, has the same sign as r²SCAN+rVV10."}], "notes": ["In the surface after the step the other adsorbed Cl atoms are in the lowest arrangement that was relaxed for this record, so the energies to the gas include their rearranging.", "No rate is given, since the barrier or the vibrations that were calculated don't support one.", "In rev-vdW-DF2 the atoms' moments differ much from r²SCAN+rVV10's in saddle 2.", "In RPBE the atoms' moments differ much from r²SCAN+rVV10's in saddle 2."], "states": {"about": "All of these are r²SCAN+rVV10's, unless a key names another method. An atom's number is its place in the cell, and a bonded neighbour is any atom within about 1.3 times the sum of the covalent radii, which at a saddle can be a mere contact. Energies count from the surface before the step, with any arriving gas far away. An imaginary wavenumber is from DFT's curvature along a direction that the optimiser's model gave, so its size is a lower limit. Atoms' moments are Hirshfeld's. Where a molecule has no bound empty level, its LUMO is a state of its box. A d band's centre is taken from 10 eV below the Fermi level to 5 eV above. The dipole is the whole cell's, and is positive where its positive end is on top.", "in_order": [{"state": "the surface before the step", "is": "a minimum", "energy_eV": 0.0, "lengths_Å": {"Ru65–Cl70": 4.07, "Ru49–Cl70": 2.44, "Ru52–Cl70": 2.44}, "bonded_neighbours_Å": {"Ru49": "Cl70 2.44, 9 Ru at 2.53 to 2.74", "Ru52": "Cl70 2.44, 9 Ru at 2.54 to 2.75", "Ru65": "O66 1.94, Cl67 2.26, Cl68 2.34, Ru54 2.28, Ru55 2.55, Ru50 2.66", "Cl70": "Ru49 2.44, Ru52 2.44, Ru53 2.76"}, "bader_charges_e": {"Ru49": 0.18, "Ru52": 0.17, "Ru65": 0.79, "Cl70": -0.45}, "work_function_eV": 5.92, "d_band_centres_from_the_fermi_level_eV": {"Ru49": -1.85, "Ru52": -1.87, "Ru65": -1.78}, "dipole_e_Å": -0.46}, {"state": "the path's start", "is": "a minimum", "energy_eV": 0.0, "lengths_Å": {"Ru65–Cl70": 4.07, "Ru49–Cl70": 2.44, "Ru52–Cl70": 2.44}}, {"state": "saddle 1", "is": "a saddle", "energy_eV": 0.24, "lengths_Å": {"Ru65–Cl70": 4.11, "Ru49–Cl70": 2.4, "Ru52–Cl70": 2.49}, "angles_deg": {"Ru49–Cl70–Ru65": 62, "Ru52–Cl70–Ru65": 119}, "imaginary_wavenumber_per_cm": 54, "bonded_neighbours_Å": {"Ru49": "Cl70 2.40, 9 Ru at 2.53 to 2.76", "Ru52": "Cl70 2.49, 9 Ru at 2.55 to 2.74", "Ru65": "O66 1.93, Cl67 2.26, Cl68 2.35, Ru54 2.28, Ru55 2.57, Ru50 2.66", "Cl70": "Ru49 2.40, Ru52 2.49"}, "bader_charges_e": {"Ru49": 0.18, "Ru52": 0.19, "Ru65": 0.8, "Cl70": -0.46}, "work_function_eV": 5.97, "dipole_e_Å": -0.48, "other_bonds_since_the_reactants": "Ru58–Cl74 formed, and Ru51–Cl74 and Ru58–Cl72 parted"}, {"state": "intermediate 1", "is": "a minimum", "energy_eV": 0.09, "lengths_Å": {"Ru65–Cl70": 4.18, "Ru49–Cl70": 2.4, "Ru52–Cl70": 2.48}, "other_bonds_since_the_reactants": "Ru56–Cl72 and Ru58–Cl74 formed, and Ru51–Cl74, Ru56–Cl69, Ru58–Cl72 and Ru63–Cl74 parted"}, {"state": "saddle 2", "is": "a saddle", "energy_eV": 0.24, "lengths_Å": {"Ru65–Cl70": 3.18, "Ru49–Cl70": 2.31, "Ru52–Cl70": 3.39}, "angles_deg": {"Ru49–Cl70–Ru65": 81, "Ru52–Cl70–Ru65": 124}, "imaginary_wavenumber_per_cm": 65, "bonded_neighbours_Å": {"Ru49": "Cl70 2.31, 9 Ru at 2.56 to 2.76", "Ru52": "Cl69 2.48, 9 Ru at 2.54 to 2.74", "Ru65": "O66 1.92, Cl67 2.25, Cl68 2.38, Ru54 2.29, Ru55 2.64, Ru50 2.74", "Cl70": "Ru49 2.31"}, "bader_charges_e": {"Ru49": 0.2, "Ru52": 0.18, "Ru65": 0.87, "Cl70": -0.47}, "moments_muB": {"cell": 0.25, "Ru49": -0.01, "Ru52": -0.02, "Ru65": 0.53, "Cl70": 0.0}, "work_function_eV": 6.0, "dipole_e_Å": -0.5, "other_bonds_since_the_reactants": "Ru52–Cl69, Ru56–Cl72 and Ru58–Cl74 formed, and Ru51–Cl74, Ru53–Cl70, Ru56–Cl69, Ru58–Cl72 and Ru63–Cl74 parted"}, {"state": "the path's end", "is": "a minimum", "energy_eV": 0.08, "lengths_Å": {"Ru65–Cl70": 2.52, "Ru49–Cl70": 2.39, "Ru52–Cl70": 3.73}, "bonded_neighbours_Å": {"Ru49": "Cl70 2.39, 9 Ru at 2.58 to 2.74", "Ru52": "Cl69 2.44, 9 Ru at 2.54 to 2.72", "Ru65": "O66 1.98, Cl67 2.24, Cl68 2.35, Cl70 2.52, Ru54 2.30, Ru55 2.88, Ru50 2.93", "Cl70": "Ru49 2.39, Ru65 2.52"}, "bader_charges_e": {"Ru49": 0.17, "Ru52": 0.17, "Ru65": 0.94, "Cl70": -0.47}, "work_function_eV": 5.79, "dipole_e_Å": -0.39, "other_bonds_since_the_reactants": "Ru52–Cl69, Ru56–Cl72 and Ru58–Cl74 formed, and Ru51–Cl74, Ru53–Cl70, Ru56–Cl69, Ru58–Cl72 and Ru63–Cl74 parted"}, {"state": "the surface after the step", "is": "a minimum", "bonded_neighbours_Å": {"Ru49": "Cl72 2.43, 9 Ru at 2.55 to 2.72", "Ru52": "Cl71 2.47, 9 Ru at 2.56 to 2.73"}, "bader_charges_e": {"Ru49": 0.12, "Ru52": 0.11}, "work_function_eV": 5.11, "dipole_e_Å": 0.0}, {"state": "the leaving gas", "is": "a molecule of RuOCl₃", "lengths_Å": {"Ru65–Cl70": 2.2}, "bonded_neighbours_Å": {"Ru65": "O66 1.65, Cl70 2.20, Cl67 2.20, Cl68 2.22", "Cl70": "Ru65 2.20"}, "bader_charges_e": {"Ru65": 1.6, "Cl70": -0.35}, "moments_muB": {"molecule": 1.0, "Ru65": 0.61, "O66": 0.16}, "homo_lumo_gap_eV": {"r²SCAN+rVV10": 0.9}}]}, "structures": {"about": "Positions in Å of the reacting groups and the atoms that hold them, with the vacuum along +z. The minima and saddles are r²SCAN+rVV10's. The slab is periodic in its plane, so two bonded atoms may be printed a cell apart.", "the path's start": "Ru49 1.34 0.71 12.28; Ru50 -0.06 3.06 12.42; Ru52 2.68 -1.52 12.26; Ru53 4.04 0.79 12.31; Ru54 2.76 3.05 12.32; Ru55 1.31 5.52 12.35; Ru59 4.04 5.44 12.44; Ru65 1.75 3.83 14.21; O66 2.58 5.55 13.87; Cl67 2.82 3.53 16.19; Cl68 -0.07 2.46 14.75; Cl70 2.38 -0.19 14.29", "saddle 1": "Ru49 1.35 0.72 12.28; Ru50 -0.08 3.07 12.42; Ru52 2.67 -1.53 12.28; Ru53 4.05 0.79 12.29; Ru54 2.78 3.04 12.33; Ru55 1.32 5.51 12.33; Ru59 4.03 5.44 12.45; Ru65 1.75 3.81 14.21; O66 2.55 5.53 13.89; Cl67 2.81 3.44 16.17; Cl68 -0.22 2.65 14.77; Cl70 2.06 -0.29 14.35", "saddle 2": "Ru49 1.36 0.74 12.31; Ru50 -0.06 3.11 12.42; Ru52 2.71 -1.60 12.28; Ru53 4.05 0.78 12.29; Ru54 2.78 3.02 12.32; Ru55 1.32 5.50 12.35; Ru59 4.01 5.44 12.47; Ru65 1.84 3.76 14.27; O66 2.50 5.53 13.92; Cl67 3.03 3.52 16.18; Cl68 -0.42 3.24 14.77; Cl70 1.62 0.61 14.60", "the path's end": "Ru49 1.36 0.77 12.33; Ru50 -0.04 3.12 12.36; Ru52 2.71 -1.59 12.28; Ru53 4.06 0.77 12.29; Ru54 2.76 3.04 12.28; Ru55 1.36 5.45 12.36; Ru59 3.98 5.44 12.50; Ru65 2.02 3.53 14.40; O66 2.47 5.42 13.98; Cl67 3.70 3.42 15.87; Cl68 -0.31 3.60 14.68; Cl70 1.65 1.05 14.68"}, "notes_on_the_results": {"doubts": ["At saddle 1 none of the step's own bonds is clearly forming or breaking: each is either well beyond a bond's length or little changed by the unstable mode, in which Cl72 moves most. So it's either a very loose saddle or that of another motion on the way, such as a group's turning. Values that rest on it are this path's, and a better path may lie lower.", "The single point of saddle 2 has a force of 0.15 eV/Å, where the run that made its structure had 0.02. That run had no spin, and the single point has moments."]}, "run_times": ["search for an adatom's site with the learned potential PET-MAD and D3(BJ), 2 runs (74 atoms): 419 to 866 s each on 16 vCPUs (AMD EPYC, Intel Xeon).", "r²SCAN+rVV10 relaxation, with the learned potential PET-MAD choosing the steps, 13 runs (69 to 74 atoms): 141 to 575 s each on 16 vCPUs (AMD EPYC, AMD EPYC 9755, Intel Xeon, Intel Xeon Platinum 8259CL).", "r²SCAN+rVV10 single point, with a search for lower electronic states, 19 runs (69 to 74 atoms): 510 to 2,077 s each on 16 vCPUs (AMD EPYC, AMD EPYC 9755, Intel Xeon, Intel Xeon 6975P-C).", "r²SCAN+rVV10 relaxations of a molecule in the DFT code, from several shapes and spins (5 atoms): 2,396 s on 8 vCPUs (Intel Xeon).", "starts for a second search with the learned potential PET-MAD and D3(BJ), 2 runs (74 atoms): 247 to 329 s each on 8 vCPUs (AMD EPYC).", "searches for saddles and their ends with a learned potential, and not DFT, 9 runs (74 atoms): 7 to 77 s each on one shared H100.", "single points on a second search's paths with the learned potential PET-MAD and D3(BJ), 2 runs (74 atoms): 103 to 140 s each on 4 vCPUs (AMD EPYC).", "search for the step's paths with the learned potential PET-MAD and D3(BJ), 2 runs (74 atoms): 949 to 1,450 s each on 16 vCPUs (AMD EPYC, Intel Xeon).", "r²SCAN+rVV10 search for saddles and their ends in the DFT code, with the learned potential PET-MAD choosing the steps, 2 runs (74 atoms): 3,028 to 9,555 s each on 16 vCPUs (AMD EPYC, AMD EPYC 9755).", "relaxations with the learned potential PET-MAD and D3(BJ) (69 atoms): 463 s on 8 vCPUs (AMD EPYC).", "r²SCAN+rVV10 relaxation of a molecule in the DFT code, with the learned potential PET-MAD choosing the steps, 2 runs (5 atoms): 152 to 249 s each on 8 vCPUs (AMD EPYC).", "r²SCAN+rVV10 single point of a molecule in the DFT code, with a search for lower electronic states, 2 runs (5 atoms): 95 to 127 s each on 8 vCPUs (AMD EPYC).", "rev-vdW-DF2 single point of a molecule in the DFT code, with a search for lower electronic states (5 atoms): 54 s on 8 vCPUs (AMD EPYC).", "RPBE single point of a molecule in the DFT code, with a search for lower electronic states (5 atoms): 48 s on 8 vCPUs (Intel Xeon).", "rev-vdW-DF2 single point, with a search for lower electronic states, 2 runs (74 atoms): 634 to 913 s each on 16 vCPUs (AMD EPYC 9755, Intel Xeon).", "RPBE single point, with a search for lower electronic states, 2 runs (74 atoms): 328 to 645 s each on 16 vCPUs (AMD EPYC 9755, Intel Xeon).", "rev-vdW-DF2 single points on 3 structures in the DFT code, with a search for lower electronic states (74 atoms): 735 s on 16 vCPUs (AMD EPYC).", "RPBE single points on 3 structures in the DFT code, with a search for lower electronic states (74 atoms): 719 s on 16 vCPUs (AMD EPYC).", "r²SCAN+rVV10 force constants by finite differences in the DFT code, 6 runs (69 to 74 atoms): 364 to 3,050 s each on 16 vCPUs (AMD EPYC, AMD EPYC 9755, Intel Xeon 6975P-C).", "r²SCAN+rVV10 force constants by finite differences in the DFT code (5 atoms): 226 s on 8 vCPUs (AMD EPYC).", "relaxations with a learned potential, and not DFT (74 atoms): 1 s on one shared H100.", "r²SCAN+rVV10 rough relaxation of a proposed saddle across its mode in the DFT code, with the learned potential PET-MAD choosing the steps, 6 runs (74 atoms): 151 to 480 s each on 16 vCPUs (AMD EPYC 9755, Intel Xeon 6975P-C).", "r²SCAN+rVV10 rough relaxation of a proposed minimum in the DFT code, with the learned potential PET-MAD choosing the steps, 5 runs (74 atoms): 164 to 349 s each on 16 vCPUs (AMD EPYC 9755, Intel Xeon 6975P-C).", "rev-vdW-DF2 single points on 4 structures in the DFT code, with a search for lower electronic states (74 atoms): 2,128 s on 16 vCPUs (AMD EPYC 9755).", "RPBE single points on 4 structures in the DFT code, with a search for lower electronic states (74 atoms): 2,532 s on 16 vCPUs (Intel Xeon 6975P-C)."]}